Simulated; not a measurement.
{"formula": "Y2CuZn", "space_group": "P4/mmm", "property": "optical response and colour of a metal", "method": {"name": "r²SCAN", "program": "dft", "known_error": "In our tests on 21 metals, its reflectance near 633 nm missed the measured one by 4 percentage points in the median, but by 19 to 28 in copper, TiN and AuAl₂, and in an earlier test by 38 in VN."}, "notes": ["The spectrum is that of independent particles, without local fields or spin–orbit coupling. The free electrons' damping isn't calculated, but taken as 0.1 eV. The transitions between bands are smeared by 0.1 eV, and their lifetimes, which would smooth peaks and dips, are left out.", "A reflectance is a flat surface's at normal incidence, and the colour is that of its mirror reflection in daylight. They and ε are means over polarisations. The film is free-standing and has that mean ε, and the sunlight is AM1.5G. The sphere is far smaller than the wavelength, and a value for a range is a mean over photon energy. The dip is the lowest clear local minimum from 390 to 750 nm, and its place is only rough.", "r²SCAN puts the filled d bands of Cu too high, so any transitions from them begin too low, in a true metal by some tenths of an eV.", "The lowest plasmon is taken as the first energy at which ε₁ rises through zero with an ε₂ under 2, or under 5 if that zero is sharp. The strongest peak of energy loss can lie far higher. Over 8 eV ε₁ often grazes zero, so the plasmon can be many eV wide, and another zero could have counted. Its energy hasn't been tested against measurement."], "caution": "The crystal's structure or ground state is in some doubt; see the notes after the results.", "structure": {"cell": {"a": 4.964, "c": 3.524}, "sites": [["Y", "2e", 0, 0.5, 0.5], ["Cu", "1a", 0, 0, 0], ["Zn", "1c", 0.5, 0.5, 0]], "relaxed_in": "r²SCAN", "starting_structure": "a calculated one from the Alexandria database"}, "values": {"unscreened_plasma_energy_of_free_electrons_eV": 4.21, "least_unscreened_plasma_energy_over_polarisations_eV": 4.04, "polarisation_of_plasmon_and_onset": "along c", "lowest_plasmon_eV": 12.29, "interband_onset_eV": null, "reflectance_percent": {"450 nm": 38, "550 nm": 43, "633 nm": 47, "650 nm": 48}, "permittivity_at_633_nm": {"ε1": -1.1, "ε2": 12}, "dip_in_reflectance": {"wavelength_nm": 420, "reflectance_percent": 38}, "interband_ε2": {"0.5 eV": 78, "0.75 eV": 27, "1 eV": 23, "1.25 eV": 17, "1.5 eV": 12, "2 eV": 12, "3 eV": 9.8, "5 eV": 6.1}, "plasmonic_quality_−ε1/ε2_at_633_nm": 0.09, "colour_CIELAB": {"L*": 72, "a*": 2, "b*": 6, "C*": 6}, "sunlight_absorbed_by_an_opaque_piece_percent": 45, "daylight_through_a_10_nm_film_percent": 39, "width_of_hyperbolic_range_eV": 0.0, "absorption_of_a_small_sphere_in_water_um2_per_um3": {"400 to 700 nm": 21, "700 to 1350 nm": 8.8}, "mean_interband_ε2_from_800_to_2500_nm": 26}, "ground_state": {"method": "r²SCAN", "program": "dft", "energy_above_hull_meV_per_atom": 20, "magnetic_order": "none"}, "notes_on_the_results": {"notes": ["The free electrons' plasma energy is 4.21 eV (4.0 across c and 4.5 along c). The plasmon is given for light polarised along c, where the crystal conducts best. That polarisation's ε₁ first rises through zero at 2.13 eV, but with an ε₂ of 11 that is too damped to count as a plasmon. The lowest zero that is sharp, or has little loss, is the plasmon at 12.29 eV.", "Up to 8 eV, the mean ε₂ of the transitions between bands has a local peak of 12 at 3.6 eV. For light polarised along c, the ε₂ of the transitions between bands is already over 1 at 0.3 eV, the lowest energy that is looked at, so no onset is given. A clear window, in which it stays under 1 just above the plasmon, is looked for only where the plasmon lies under 5 eV.", "The absorption of a small sphere of it in water has no strong, clear peak between 0.5 and 5 eV, but rises to 88 μm² per μm³ by 5 eV. The sphere's plasmon needs ε₁ near −3.5 and a small ε₂.", "From 2.14 eV to 2.35 eV, ε₁ is negative for one polarisation and positive for another, and that is the widest of several such stretches. But to count as hyperbolic it has to be larger in size than ε₂ in both, and no such range is 0.05 eV wide. Within that stretch it comes nearest at 2.27 eV, where ε is −0.72 + 10i across c and 0.75 + 10i along c.", "The remaining notes are on the crystal's structure and ground state.", "Another structure of this formula, one built by analogy with a form of Tb₂CuZn, in space group P4/mmm too but with its atoms arranged differently, lies 6 meV per atom below the crystal."]}, "run_times": {"this_property": ["r²SCAN single point with independent-particle optics (4 atoms, 648 k-points, 324-point k-mesh for the optics, 64 bands, k·p interpolation between the k-points): 55 s on 4 vCPUs (Intel Xeon)."]}}